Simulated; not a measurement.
{"series": "N in place of O, in a stack of amorphous HfO₂ and amorphous SiO₂ between TiN(001) electrodes with 1.7 more O per nm², by its depth", "what_changes": "its depth", "about": "These values are gathered from the members' own records, and the series may have further members that aren't given here. A pair of members is compared in the methods that have both. The methods disagree on it if two put it in opposite orders, each by more than any stated margin, and it's otherwise too close to tell if one is within that margin. Signs are counted likewise. A percentage is null where the mean size is within the margin. Agreement between methods doesn't show that they're right.", "quantities": [{"quantity": "the formation energy at the electrode's Fermi level, with atoms from their elements, in eV", "methods_and_checks": ["Plane-wave PAW DFT, with waves that fade out about a cutoff of 510 eV and end at 561, a shifted 2×2×1 k-mesh and 0.2 eV of Gaussian smearing, extrapolated to none. The meta-GGA r²SCAN relaxed all the atoms, and so did the screened hybrid HSE06 for a defect that was put over 3.5 Å into the oxide. The other values, with the meta-GGA LAK's and the GGA PBEsol's, are single points on r²SCAN's structures. Each functional's last run had a search for lower electronic states, and a free spin unless a note says otherwise. A hybrid gives the oxide the widest gap of these, and is the least suited to the metal. Against 10 measured barriers for electrons, in stacks with stoichiometric interfaces, HSE06 was 1.34 eV off on average (42% of their size), mostly too low. That failed our check, as it did no better between like cases than predicting no change. Against 8 measured barriers for electrons, in stacks with oxidised interfaces, HSE06 was 0.80 eV off on average (25% of their size), mostly too low. That failed our check, as it did no better between like cases than predicting no change. A defect's shift of the barrier had the measured sign in 9 of 9 cases in HSE06, as a median over sites, though 7 of those medians were under 0.1 eV. No formation energy or size of a shift was checked. The members also differ in their sites' own bonding. The cell is neutral, so any charge on the defect comes from the electrodes, whose Fermi level sets it. Every value is for this cell's 8.6 × 10¹³ defects per cm², with no correction to a lone defect. Inside the oxide that density favours smaller charges, lowers a positive defect's levels and raises a negative one's. No value has vibrations or temperature. The clean stack has fields of its own, which a charged defect feels: its bands fall towards the boundary between the oxides from both sides, by about 1.2 eV through the SiO₂. "], "members": [{"member": "2.0 Å from the electrode's outer plane at interface 1, where O181 had two Hf and one Ti", "HSE06": 3.33, "LAK": 3.39, "r²SCAN": 3.37, "PBEsol": 3.38}, {"member": "5.0 Å from the electrode's outer plane at interface 1, in the amorphous HfO₂, where O141 had four Hf", "note": "Its charge state is −1 in HSE06, LAK and r²SCAN.", "HSE06": 2.32, "LAK": 2.35, "r²SCAN": 2.4}, {"member": "7.2 Å from the electrode's outer plane at interface 1, in the amorphous HfO₂, where O151 had three Hf", "note": "Its charge state is −1 in HSE06, LAK and r²SCAN. In HSE06 and r²SCAN the bonding also changed over 5 Å from the defect (N111–Hf199, Hf133–O141 and O192–Hf204), which is particular to this model, and the bands' shifts include that dipole. ", "HSE06": 2.75, "LAK": 2.73, "r²SCAN": 2.76}, {"member": "10.5 Å from the electrode's outer plane at interface 1 and 1.7 Å from the boundary between the oxides, in the amorphous HfO₂, where O146 had three Hf", "note": "Its charge state is −1 in HSE06, LAK and r²SCAN. In HSE06 and r²SCAN the bonding also changed over 5 Å from the defect (11 bonds), which is particular to this model, and the bands' shifts include that dipole. ", "HSE06": 2.41, "LAK": 2.39, "r²SCAN": 2.43}, {"member": "9.2 Å from the electrode's outer plane at interface 2 and 1.6 Å from the boundary between the oxides, in the amorphous SiO₂, where O297 had two Si", "note": "Its charge state is −1 in HSE06, LAK and r²SCAN. In HSE06 and r²SCAN the bonding also changed over 5 Å from the defect (5 bonds), which is particular to this model, and the bands' shifts include that dipole. By a continuum model that is good to about a factor of two, with a charge of −1 its periodic copies raise the formation energy by roughly 0.1 eV, against a lone defect's between the same electrodes.", "HSE06": 2.06, "LAK": 2.07, "r²SCAN": 2.16}, {"member": "2.1 Å from the electrode's outer plane at interface 2, where O279 had one Si and one Ti", "HSE06": 3.79, "LAK": 3.74, "r²SCAN": 3.81, "PBEsol": 3.83}], "agreement": {"margin": 0.05, "all methods": {"on_each_member's_sign": {"agree": 6, "disagree": 0}, "on_each_pair's_order": {"agree": 14, "disagree": 0, "too_close_to_tell": 1}}, "LAK against HSE06": {"on_each_member's_sign": {"agree": 6, "disagree": 0}, "on_each_pair's_order": {"agree": 14, "disagree": 0, "too_close_to_tell": 1}, "mean_difference": 0.00167, "mean_absolute_difference_as_percent_of_the_mean_size": 1.1, "mean_absolute_difference_in_changes_between_members_as_percent_of_their_mean_size": 6.1}, "r²SCAN against HSE06": {"on_each_member's_sign": {"agree": 6, "disagree": 0}, "on_each_pair's_order": {"agree": 14, "disagree": 0, "too_close_to_tell": 1}, "mean_difference": 0.045, "mean_absolute_difference_as_percent_of_the_mean_size": 1.6, "mean_absolute_difference_in_changes_between_members_as_percent_of_their_mean_size": 5.4}, "PBEsol against HSE06": {"on_each_member's_sign": {"agree": 2, "disagree": 0}, "on_each_pair's_order": {"agree": 1, "disagree": 0}, "mean_difference": 0.045, "mean_absolute_difference_as_percent_of_the_mean_size": 1.3, "mean_absolute_difference_in_changes_between_members_as_percent_of_their_mean_size": 2.2}}}, {"quantity": "the shift of the electron barrier at the nearer interface, in eV", "methods_and_checks": ["Plane-wave PAW DFT, with waves that fade out about a cutoff of 510 eV and end at 561, a shifted 2×2×1 k-mesh and 0.2 eV of Gaussian smearing, extrapolated to none. The meta-GGA r²SCAN relaxed all the atoms, and so did the screened hybrid HSE06 for a defect that was put over 3.5 Å into the oxide. The other values, with the meta-GGA LAK's and the GGA PBEsol's, are single points on r²SCAN's structures. Each functional's last run had a search for lower electronic states, and a free spin unless a note says otherwise. A hybrid gives the oxide the widest gap of these, and is the least suited to the metal. Against 10 measured barriers for electrons, in stacks with stoichiometric interfaces, HSE06 was 1.34 eV off on average (42% of their size), mostly too low. That failed our check, as it did no better between like cases than predicting no change. Against 8 measured barriers for electrons, in stacks with oxidised interfaces, HSE06 was 0.80 eV off on average (25% of their size), mostly too low. That failed our check, as it did no better between like cases than predicting no change. A defect's shift of the barrier had the measured sign in 9 of 9 cases in HSE06, as a median over sites, though 7 of those medians were under 0.1 eV. No formation energy or size of a shift was checked. The members also differ in their sites' own bonding. The cell is neutral, so any charge on the defect comes from the electrodes, whose Fermi level sets it. Every value is for this cell's 8.6 × 10¹³ defects per cm², with no correction to a lone defect. Inside the oxide that density favours smaller charges, lowers a positive defect's levels and raises a negative one's. No value has vibrations or temperature. The clean stack has fields of its own, which a charged defect feels: its bands fall towards the boundary between the oxides from both sides, by about 1.2 eV through the SiO₂. "], "members": [{"member": "2.0 Å from the electrode's outer plane at interface 1, where O181 had two Hf and one Ti", "HSE06": 0.05, "LAK": 0.05, "r²SCAN": 0.05, "PBEsol": 0.04}, {"member": "2.1 Å from the electrode's outer plane at interface 2, where O279 had one Si and one Ti", "HSE06": 0.12, "LAK": 0.12, "r²SCAN": 0.11, "PBEsol": 0.1}], "agreement": {"margin": 0.02, "all methods": {"on_each_member's_sign": {"agree": 2, "disagree": 0}, "on_each_pair's_order": {"agree": 1, "disagree": 0}}, "LAK against HSE06": {"on_each_member's_sign": {"agree": 2, "disagree": 0}, "on_each_pair's_order": {"agree": 1, "disagree": 0}, "mean_difference": 0.0, "mean_absolute_difference_as_percent_of_the_mean_size": 0.0, "mean_absolute_difference_in_changes_between_members_as_percent_of_their_mean_size": 0.0}, "r²SCAN against HSE06": {"on_each_member's_sign": {"agree": 2, "disagree": 0}, "on_each_pair's_order": {"agree": 1, "disagree": 0}, "mean_difference": -0.005, "mean_absolute_difference_as_percent_of_the_mean_size": 5.9, "mean_absolute_difference_in_changes_between_members_as_percent_of_their_mean_size": 14.3}, "PBEsol against HSE06": {"on_each_member's_sign": {"agree": 2, "disagree": 0}, "on_each_pair's_order": {"agree": 1, "disagree": 0}, "mean_difference": -0.015, "mean_absolute_difference_as_percent_of_the_mean_size": 17.6, "mean_absolute_difference_in_changes_between_members_as_percent_of_their_mean_size": 14.3}}}]}